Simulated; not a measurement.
{"formula": "Sc4TiCu5", "space_group": "P4/mmm", "property": "plasma frequency and Fermi velocity", "method": {"name": "r²SCAN", "program": "The DFT code and BoltzTraP2 26.3.1", "known_error": "In our tests on 28 metals, its plasma frequencies missed the measured ones by 13% in the median and were mostly too high, most of all in the magnets Fe and FeSn, at 1.7 and 2.6 times the measured."}, "notes": ["BoltzTraP2 interpolated the bands from 132 irreducible k-points. The sums over the Fermi surface are at 300 K, without spin–orbit coupling. The plasma frequency is Drude's, unscreened. All electrons are taken to have one mean free path λ, which isn't calculated. Correlations that make electrons heavier are left out.", "These are the figures of the magnetic order that is given, and can change much with that order.", "The remaining notes are on the crystal's structure and ground state.", "r²SCAN can give a metal moments that are too large, or that the real one lacks, and can choose the wrong order."], "caution": "The crystal's structure or ground state is in some doubt; see the notes after the results.", "values": {"plasma_frequency_eV": 4.35, "rms_fermi_velocity_1e5_m_per_s": 4.34, "resistivity_times_mean_free_path_1e-16_ohm_m2": 12.0, "lowest_plasma_frequency_eV": 3.03, "highest_plasma_frequency_eV": 4.88, "resistivity_times_mean_free_path_along_best_axis_1e-16_ohm_m2": 9.88, "resistivity_times_mean_free_path_along_worst_axis_1e-16_ohm_m2": 21.3, "spin_polarisation_of_current_percent": -21}, "structure": {"cell": {"a": 3.204, "c": 15.989}, "sites": [["Sc", "2g", 0, 0, 0.1928], ["Sc", "2g", 0, 0, 0.3977], ["Ti", "1a", 0, 0, 0], ["Cu", "1d", 0.5, 0.5, 0.5], ["Cu", "2h", 0.5, 0.5, 0.0881], ["Cu", "2h", 0.5, 0.5, 0.2959]], "relaxed_in": "r²SCAN", "starting_structure": "a calculated one from the Alexandria database"}, "ground_state": {"method": "r²SCAN", "program": "dft", "energy_above_hull_meV_per_atom": 24, "magnetic_order": "ferromagnetic", "kind_of_order_is_decided_in_this_method": false}, "notes_on_the_results": {"notes": ["The plasma frequency is 4.88 eV in the ab plane and 3.03 along c, with a root mean square of 4.35.", "The resistivity times λ is 9.88 × 10⁻¹⁶ Ω m² in the ab plane and 21.3 along c, with a harmonic mean of 12.0.", "The mean plasma frequency is 2.73 eV for the majority spin and 3.39 eV for the minority spin, which add in squares. In these sums the two spins have 0.34 and 0.30 states per eV and atom, with root-mean-square velocities of 3.74 and 4.93 × 10⁵ m/s. With one relaxation time, the current's spin polarisation is 21%, in favour of the minority spin.", "The remaining notes are on the crystal's structure and ground state.", "The magnetic order is undecided, since the lowest states are too close to rank with confidence."]}, "run_times": {"this_property": ["r²SCAN single point with band energies, 3 runs (10 atoms, 512 k-points, spin-polarised): from 17 s (bands at 57 k-points) to 35 s (bands at 320 k-points) on 16 vCPUs (AMD EPYC), summing to 72 s.", "BoltzTraP2, band interpolation and Boltzmann transport, 2 runs (10 atoms, 19 bands): 9 s (132 irreducible k-points) and 10 s (57 irreducible k-points) on 4 vCPUs (AMD EPYC).", "Together these used 20 vCPU-minutes."]}}